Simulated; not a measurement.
{"formula": "Sr6CuAg3", "space_group": "P2_1/m", "property": "electric field gradients and quadrupole couplings", "method": {"name": "r²SCAN", "program": "dft", "known_error": "In our tests on 74 crystals, 83 quadrupole couplings of various elements lay typically 10% from the measured ones, and within 25% four times in five, though small ones can be far off."}, "notes": ["The gradients are for atoms at rest. Vzz is the tensor's principal value of largest size. A coupling is the size of eQVzz/h, for the isotope's tabulated quadrupole moment Q (Stone, IAEA, INDC(NDS)-0833, 2021). A site's number counts its element's sites in the structure's order."], "structure": {"cell": {"a": 12.045, "b": 4.455, "c": 14.717, "beta": 112.15}, "sites": [["Sr", "2e", 0.0167, 0.25, 0.3872], ["Sr", "2e", 0.0632, 0.25, 0.9026], ["Sr", "2e", 0.4015, 0.25, 0.5873], ["Sr", "2e", 0.6547, 0.25, 0.8994], ["Sr", "2e", 0.662, 0.25, 0.2012], ["Sr", "2e", 0.7399, 0.25, 0.6724], ["Cu", "2e", 0.4116, 0.25, 0.2684], ["Ag", "2e", 0.1687, 0.25, 0.1555], ["Ag", "2e", 0.4221, 0.25, 0.9727], ["Ag", "2e", 0.8047, 0.25, 0.4682]], "relaxed_in": "r²SCAN", "starting_structure": "a calculated one from the Alexandria database"}, "values": {"sites": {"Sr1": {"Vzz_1e21_V_per_m2": 1.16, "asymmetry": 0.6, "isotope": "87Sr", "quadrupole_coupling_size_MHz": 8.53, "highest_NQR_line_MHz": 1.38}, "Sr2": {"Vzz_1e21_V_per_m2": -1.07, "asymmetry": 0.24, "isotope": "87Sr", "quadrupole_coupling_size_MHz": 7.86, "highest_NQR_line_MHz": 1.3}, "Sr3": {"Vzz_1e21_V_per_m2": 3.32, "asymmetry": 0.25, "isotope": "87Sr", "quadrupole_coupling_size_MHz": 24.5, "highest_NQR_line_MHz": 4.07}, "Sr4": {"Vzz_1e21_V_per_m2": 3.0, "asymmetry": 0.19, "isotope": "87Sr", "quadrupole_coupling_size_MHz": 22.1, "highest_NQR_line_MHz": 3.68}, "Sr5": {"Vzz_1e21_V_per_m2": -2.82, "asymmetry": 0.41, "isotope": "87Sr", "quadrupole_coupling_size_MHz": 20.8, "highest_NQR_line_MHz": 3.42}, "Sr6": {"Vzz_1e21_V_per_m2": 4.59, "asymmetry": 0.03, "isotope": "87Sr", "quadrupole_coupling_size_MHz": 33.9, "highest_NQR_line_MHz": 5.65}, "Cu": {"Vzz_1e21_V_per_m2": -2.19, "asymmetry": 0.65, "Vzz_axis": "at 13° to its shortest bond (to Ag)", "isotope": "63Cu", "quadrupole_coupling_size_MHz": 11.6, "highest_NQR_line_MHz": 6.22}, "Ag1": {"Vzz_1e21_V_per_m2": -4.28, "asymmetry": 0.65}, "Ag2": {"Vzz_1e21_V_per_m2": 6.36, "asymmetry": 0.19}, "Ag3": {"Vzz_1e21_V_per_m2": -4.91, "asymmetry": 0.31}}}, "ground_state": {"method": "r²SCAN", "program": "dft", "energy_above_hull_meV_per_atom": 73, "magnetic_order": "none"}, "notes_on_the_results": {"notes": ["By Löwdin's projections, Cu's d orbitals hold 9.80 electrons, and dxy + dx²−y² − (dxz + dyz)/2 − dz² is 0.00, with z along the axis of Vzz. These counts move charge from anions to cations, so they compare only between sites with like neighbours, and to about 0.03 electron. A positive imbalance makes Vzz more positive, but uneven p orbitals, which aren't counted, often outweigh it.", "At Sr1, Sr2, Sr3, Sr4, Sr5, Sr6, Ag1, Ag2 and Ag3, a coarser mesh of k-points may change the gradient by up to a quarter, or by 0.04 × 10²¹ V/m² where it is small."]}, "run_times": {"this_property": ["r²SCAN single point with electric field gradients, 2 runs (20 atoms): 45 s (140 k-points) and 68 s (280 k-points) on 16 vCPUs (Intel Xeon).", "r²SCAN single point (20 atoms, 140 k-points): 72 s on 16 vCPUs (Intel Xeon).", "Together these used 49 vCPU-minutes."]}}